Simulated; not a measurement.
{"material": "amorphous Al₆₇Hf₂₇La₆ oxide", "family": "amorphous high-κ oxides", "design": {"base": "Al", "second": "Hf", "second_percent": 27, "third": "La", "third_percent": 6, "fourth": null, "fourth_percent": 0, "nitrogen": 0}, "nominal_atomic_percent": {"Al": 25.43, "Hf": 10.25, "La": 2.28, "O": 62.05}, "method": "One cell of this glass, which learned potentials quenched from the melt and DFT then relaxed. One cell's values scatter about the glass's. Springs kept the hot anions from pairing. So fast a quench leaves more disorder than a real glass has, and the composition may really crystallise or unmix. VASP then calculated the cells in r²SCAN+rVV10 at one k-point, without spin. A cell counts as relaxed if no force is over 0.15 eV/Å. A learned potential proposes how the ions follow a strain or a field, and directions in which it slides are pinned. That can leave one cell's modulus a fifth too high. The moduli are Voigt's averages, an upper bound. Neighbours are counted within 1.32 times the cation's usual distance to its three nearest anions, and their means are over the cations. The mean bond length averages each kind of bond's median. The formation energy is from the elements' crystals and molecules, whose runs had their own cutoff and k-meshes, with no correction. The electrons' responses are plain r²SCAN's. The spectrum is of independent electrons on a finer mesh, with the empty bands raised by HSE06's shift. Tauc's line is fitted where α is 30,000 to 200,000 per cm, and no gap is given where it ends well below the cells' lowest transitions. The index is at 633 nm, from ε∞ in a finite field, with that spectrum's dispersion.", "check_against_measurements": {"summary": "Against measurements on dense films and bulk glasses of oxides and oxynitrides, this method's mean error, and its root-mean-square error in a change, were: density 1% low and 5% (45 cases); Young's modulus 18% low and 21% (29 cases); index 1% high and 3% (34 cases); dielectric constant κ 3% low and 37% (76 cases); Tauc gap 13% low and 23% (31 cases, and 1 with no value). Over amorphous materials of all sorts, they were 1% high and 2% for 50 bond lengths, and 1% high and 13% for 53 coordination numbers. No formation energy or thermal conductivity was compared.", "properties": {"density": {"bar": "met", "least_change_taken_as_resolved": "12%"}, "Young's modulus": {"bar": "missed, with an error in a change of 21% (23% among films), against a bar of 11% and 64% for predicting no change", "least_change_taken_as_resolved": "26%"}, "refractive index": {"bar": "missed, with an error in a change of 4.1% among films, against a bar of 3.5% and 19% for predicting no change", "least_change_taken_as_resolved": "7%"}, "dielectric constant κ": {"bar": "missed, with an error in a change of 37% (45% among films), against a bar of 15% and 90% for predicting no change", "least_change_taken_as_resolved": "57%"}, "Tauc gap": {"bar": "missed, with an error in a change of 23%, against a bar of 9% and 39% for predicting no change", "least_change_taken_as_resolved": "26%"}, "mean bond length": {"bar": "missed, with an error in a change of 2.7% among films, against a bar of 2% and 22% for predicting no change", "least_change_taken_as_resolved": "4%"}, "mean coordination number": {"bar": "missed, with an error in a change of 13% (15% among films), against a bar of 10% and 69% for predicting no change", "least_change_taken_as_resolved": "17%"}}}, "atoms_in_the_cell": {"Al": 26, "Hf": 10, "La": 2, "O": 62}, "density_g_per_cm3": 5.52, "youngs_modulus_gpa": 129.949, "mean_coordination": 5.132, "mean_bond_length_angstrom": 1.961, "formation_energy_ev_per_atom": -3.41, "static_dielectric_constant": 15.219, "refractive_index": 1.845, "tauc_gap_ev": 6.145, "bulk_modulus_gpa": 131.042, "shear_modulus_gpa": 48.68, "electronic_dielectric_constant": 3.336, "hse06_gap_between_levels_at_gamma_ev": 5.798, "failures": [], "structure_from_the_learned_potential": {"cubic_cell_side_angstrom": 10.419, "positions_angstrom": {"Al": [[8.667, 7.907, 8.172], [10.234, 1.151, 6.111], [7.215, 9.34, 0.482], [8.817, 8.171, 4.757], [9.506, 5.645, 9.866], [4.786, 1.558, 6.797], [7.902, 5.098, 7.022], [1.714, 8.845, 10.212], [5.743, 8.039, 3.144], [1.501, 1.074, 3.582], [3.056, 6.56, 4.299], [10.163, 5.878, 4.257], [2.888, 8.98, 2.476], [9.486, 7.713, 1.564], [4.377, 7.336, 9.432], [0.748, 9.857, 8.017], [7.558, 3.147, 9.044], [6.549, 7.724, 5.996], [10.121, 1.272, 9.552], [0.982, 8.896, 4.92], [5.274, 4.486, 10.054], [6.623, 1.989, 1.283], [7.542, 1.88, 6.273], [7.627, 0.315, 8.311], [6.896, 6.545, 0.798], [8.597, 3.784, 4.564]], "Hf": [[5.044, 0.842, 3.86], [8.824, 0.543, 2.956], [3.637, 9.244, 6.831], [9.926, 3.511, 1.475], [3.339, 3.054, 1.857], [4.736, 5.12, 7.246], [1.696, 6.073, 0.991], [4.301, 0.242, 10.02], [2.355, 3.778, 5.314], [5.598, 4.659, 3.192]], "La": [[2.135, 3.045, 8.782], [1.374, 6.519, 7.332]], "O": [[6.368, 4.417, 8.373], [2.918, 9.718, 0.837], [2.553, 7.223, 2.657], [7.029, 8.066, 4.325], [8.588, 0.504, 6.847], [6.976, 5.317, 1.964], [8.387, 1.464, 9.432], [4.503, 9.311, 3.183], [1.626, 9.719, 3.485], [9.308, 7.176, 3.241], [6.866, 0.331, 3.194], [1.349, 4.232, 6.964], [3.933, 3.157, 6.682], [4.44, 4.62, 1.258], [8.165, 3.297, 7.237], [5.673, 6.273, 10.018], [6.889, 4.025, 4.498], [2.303, 9.051, 8.444], [0.876, 5.566, 9.47], [10.335, 8.291, 8.174], [5.027, 8.932, 9.455], [4.869, 6.568, 3.687], [6.429, 6.044, 6.458], [3.525, 2.059, 0.136], [3.681, 3.922, 3.739], [0.921, 10.04, 6.248], [8.741, 4.08, 10.106], [3.509, 5.537, 5.73], [9.053, 5.202, 5.585], [5.427, 2.459, 2.504], [8.17, 8.126, 6.5], [3.132, 1.381, 3.035], [0.396, 1.334, 7.875], [5.49, 8.923, 6.549], [8.269, 2.244, 1.831], [6.384, 8.095, 1.49], [0.174, 1.584, 2.565], [6.003, 1.708, 5.417], [3.802, 0.727, 8.113], [6.186, 0.402, 0.512], [10.117, 5.628, 1.228], [8.874, 2.044, 4.963], [0.513, 10.176, 9.816], [8.765, 6.109, 8.243], [0.681, 7.945, 0.928], [9.595, 9.738, 4.373], [6.34, 1.405, 7.816], [2.616, 8.071, 5.4], [3.881, 0.44, 5.594], [6.272, 3.029, 10.348], [0.034, 7.45, 5.326], [0.48, 2.534, 10.386], [2.843, 7.278, 10.264], [9.741, 4.288, 3.371], [3.832, 4.617, 9.011], [7.737, 9.175, 9.132], [3.959, 6.993, 7.752], [8.462, 7.093, 0.176], [1.489, 5.485, 4.405], [1.199, 1.999, 5.091], [1.668, 4.105, 1.626], [8.717, 9.46, 1.511]]}}, "structure_relaxed_by_dft": {"cubic_cell_side_angstrom": 10.416, "positions_angstrom": {"Al": [[8.62, 7.898, 8.158], [10.195, 1.097, 6.092], [7.301, 9.349, 0.513], [8.851, 8.198, 4.76], [9.501, 5.665, 9.869], [4.748, 1.546, 6.789], [7.895, 5.075, 7.036], [1.735, 8.855, 10.221], [5.754, 8.06, 3.123], [1.498, 1.067, 3.597], [3.08, 6.576, 4.325], [10.174, 5.883, 4.281], [2.905, 8.984, 2.477], [9.523, 7.67, 1.582], [4.364, 7.336, 9.396], [0.728, 9.848, 8.023], [7.559, 3.146, 9.081], [6.566, 7.653, 5.913], [10.106, 1.274, 9.563], [1.065, 8.879, 4.959], [5.277, 4.475, 10.052], [6.62, 1.953, 1.325], [7.523, 1.873, 6.27], [7.579, 0.301, 8.313], [6.884, 6.572, 0.774], [8.6, 3.783, 4.558]], "Hf": [[5.03, 0.849, 3.875], [8.836, 0.571, 2.971], [3.717, 9.209, 6.952], [9.931, 3.531, 1.471], [3.325, 3.054, 1.851], [4.729, 5.086, 7.242], [1.717, 6.084, 1.005], [4.332, 0.274, 10.006], [2.346, 3.788, 5.295], [5.588, 4.669, 3.182]], "La": [[2.145, 2.969, 8.73], [1.367, 6.547, 7.363]], "O": [[6.37, 4.416, 8.402], [2.986, 9.707, 0.83], [2.584, 7.23, 2.677], [7.074, 8.075, 4.263], [8.534, 0.483, 6.841], [6.949, 5.347, 1.94], [8.366, 1.446, 9.433], [4.516, 9.326, 3.177], [1.647, 9.708, 3.501], [9.341, 7.183, 3.264], [6.853, 0.404, 3.12], [1.381, 4.253, 6.967], [3.917, 3.146, 6.655], [4.425, 4.624, 1.251], [8.138, 3.273, 7.252], [5.659, 6.296, 9.994], [6.895, 4.016, 4.459], [2.242, 8.979, 8.437], [0.866, 5.617, 9.486], [10.272, 8.313, 8.191], [4.842, 8.986, 9.133], [4.895, 6.592, 3.706], [6.428, 5.991, 6.438], [3.518, 2.038, 0.14], [3.673, 3.936, 3.719], [0.914, 10.031, 6.261], [8.74, 4.096, 10.119], [3.535, 5.512, 5.707], [9.051, 5.188, 5.6], [5.397, 2.467, 2.501], [8.167, 8.074, 6.471], [3.128, 1.396, 3.066], [0.34, 1.319, 7.869], [5.521, 8.856, 6.454], [8.281, 2.257, 1.823], [6.355, 8.13, 1.445], [0.189, 1.587, 2.56], [5.988, 1.726, 5.422], [3.717, 0.778, 8.123], [6.202, 0.369, 0.484], [10.114, 5.67, 1.241], [8.857, 2.038, 4.956], [0.551, 10.199, 9.83], [8.736, 6.105, 8.257], [0.715, 7.964, 0.952], [9.594, 9.793, 4.411], [6.268, 1.36, 7.836], [2.658, 8.062, 5.451], [3.905, 0.392, 5.625], [6.271, 3.01, 10.379], [0.063, 7.466, 5.337], [0.474, 2.552, 10.371], [2.879, 7.28, 10.293], [9.756, 4.294, 3.381], [3.83, 4.567, 9.01], [7.682, 9.155, 9.134], [3.936, 6.937, 7.739], [8.461, 7.118, 0.187], [1.503, 5.498, 4.399], [1.18, 1.992, 5.101], [1.657, 4.115, 1.627], [8.761, 9.447, 1.55]]}}, "run_times": ["melt and quench on the learned potential PET-MAD-S 1.6 (with VASP's single points, to correct its pressure), 6 runs (100 to 103 atoms): 7,038 to 11,691 s each on 4 vCPUs (AMD EPYC).", "r²SCAN+rVV10 relaxation in VASP, 6 runs (100 to 103 atoms): 457 to 1,314 s each on 16 vCPUs (AMD EPYC, Intel Xeon).", "r²SCAN response to a field in VASP, 4 runs (100 to 103 atoms): 744 to 1,976 s each on 16 vCPUs (AMD EPYC, Intel Xeon).", "r²SCAN+rVV10 force constants in VASP, 4 runs (100 to 103 atoms): 544 to 917 s each on 16 vCPUs (AMD EPYC, Intel Xeon).", "r²SCAN+rVV10 elastic constants in VASP, 6 runs (100 to 103 atoms): 650 to 1,705 s each on 16 vCPUs (AMD EPYC, Intel Xeon).", "HSE06 levels in VASP, 4 runs (100 to 103 atoms): 253 to 308 s each on 16 vCPUs (AMD EPYC).", "r²SCAN optical spectrum in VASP, 4 runs (100 to 103 atoms): 536 to 695 s each on 16 vCPUs (AMD EPYC, Intel Xeon)."]}